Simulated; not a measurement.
{"formula": "Tl3SrCd2F9", "space_group": "P-3m1", "property": "electric field gradients and quadrupole couplings", "method": {"name": "r²SCAN", "program": "dft", "known_error": "In our tests on 74 crystals, 83 quadrupole couplings of various elements lay typically 10% from the measured ones, and within 25% four times in five, though small ones can be far off."}, "notes": ["The gradients are for atoms at rest. Vzz is the tensor's principal value of largest size. A coupling is the size of eQVzz/h, for the isotope's tabulated quadrupole moment Q (Stone, IAEA, INDC(NDS)-0833, 2021). A site's number counts its element's sites in the structure's order.", "Spin–orbit coupling is left out, which can move the gradients at and beside Tl. In our tests it moved some heavy elements' by next to nothing, and Bi's in Bi₂Se₃ by over half.", "We haven't compared a gradient at Tl1 and Tl2 with measurement, so the known error doesn't cover it.", "The remaining notes are on the crystal's structure and ground state.", "Without spin–orbit coupling, the gap in r²SCAN of a halide of Tl or Pb is typically about 10% too narrow.", "With spin–orbit coupling a gap in r²SCAN is usually too narrow, so it needn't be nearer the real one than the gap without."], "structure": {"cell": {"a": 6.294, "c": 8.096}, "sites": [["Tl", "1a", 0, 0, 0], ["Tl", "2d", "1/3", "2/3", 0.2678], ["Sr", "1b", 0, 0, 0.5], ["Cd", "2d", "1/3", "2/3", 0.8327], ["F", "3e", 0.5, 0, 0], ["F", "6i", 0.163, 0.837, 0.6943]], "relaxed_in": "r²SCAN", "starting_structure": "a calculated one from the Alexandria database"}, "values": {"sites": {"Tl1": {"Vzz_1e21_V_per_m2": -3.64, "asymmetry": 0.0}, "Tl2": {"Vzz_1e21_V_per_m2": -1.15, "asymmetry": 0.0}, "Sr": {"Vzz_1e21_V_per_m2": -8.44, "asymmetry": 0.0, "Vzz_axis": "along c", "isotope": "87Sr", "quadrupole_coupling_size_MHz": 62.3, "highest_NQR_line_MHz": 10.4}, "Cd": {"Vzz_1e21_V_per_m2": 2.58, "asymmetry": 0.0}, "F1": {"Vzz_1e21_V_per_m2": 5.89, "asymmetry": 0.46}, "F2": {"Vzz_1e21_V_per_m2": 3.75, "asymmetry": 0.23}}}, "ground_state": {"method": "r²SCAN", "program": "dft", "energy_above_hull_meV_per_atom": 47, "magnetic_order": "none"}, "run_times": {"this_property": ["r²SCAN single point with electric field gradients (15 atoms, 144 k-points): 7 s on 4 vCPUs (AMD EPYC)."]}}